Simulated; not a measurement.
{"formula": "ZrCr2CP", "space_group": "Cmcm", "property": "magnetic moments under pressure", "method": {"name": "r²SCAN, from cells of slightly less and more volume with the shape and atoms relaxed, at 0 K", "program": "dft", "known_error": "In our tests of r²SCAN on three strongly magnetic metals, the net moment's fall with pressure was within 12% of the measured one in two of them, but three times too small in YFe₂, and in 29 crystals whose d ln m/d ln V was 1 or more, another meta-GGA found no magnetic order in half, and typically differed by a factor of two in the rest."}, "notes": ["The remaining notes are on the crystal's structure and ground state.", "r²SCAN puts the magnetic metals Cr, Fe and Co too low in energy beside many of their compounds, so one that has been made can seem unstable, most of all where that element is among its competing phases.", "r²SCAN can give a metal moments that are too large, or that the real one lacks, and can choose the wrong order."], "caution": "The crystal's structure or ground state is in some doubt; see the notes after the results.", "values": {"log_moment_slope_with_log_volume": 4.22, "hydrostatic_bulk_modulus_GPa": 188}, "structure": {"cell": {"a": 3.513, "b": 10.516, "c": 6.847}, "sites": [["Zr", "4c", 0, 0.4612, 0.25], ["Cr", "8f", 0, 0.1724, 0.0609], ["C", "4a", 0, 0, 0], ["P", "4c", 0, 0.7398, 0.25]], "relaxed_in": "r²SCAN", "starting_structure": "a calculated one from the Alexandria database"}, "ground_state": {"method": "r²SCAN", "program": "dft", "energy_above_hull_meV_per_atom": 43, "magnetic_order": "ferrimagnetic"}, "notes_on_the_results": {"notes": ["With 2% less and more volume (steps of 0.02 in ln V), and the shape and atoms relaxed, in the same magnetic order, the pressure changes by +3.95 and −3.56 GPa, which is a bulk modulus of 188 GPa. Each 1% of volume changes a by 0.30%, b by 0.40% and c by 0.30%.", "The integral of the spin density's size, which is 0.56 μB per atom, changes by −8.58% when squeezed and by +8.29% when stretched, so d ln m/d ln V is 4.22. The net moment changes by −0.036 and +0.034 μB per formula unit.", "The remaining notes are on the crystal's structure and ground state.", "In its magnetic order, a distortion strains the crystal by up to 0.2% and shifts atoms by up to 0.05 Å, which is averaged out in the structure that is given."]}, "run_times": {"this_property": ["r²SCAN relaxation in a fixed cell, 7 runs (10 atoms, 750 k-points, spin-polarised): from 72 s (3 steps) to 2.6 min (5 steps) on 16 vCPUs (AMD EPYC), summing to 13 min."]}}